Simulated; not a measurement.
{"formula": "PtAu6Zn", "space_group": "I4/mmm", "property": "electric field gradients and quadrupole couplings", "method": {"name": "r²SCAN", "program": "dft", "known_error": "These runs use's own PAW data, which differ from the ground state's."}, "notes": ["The gradients are for atoms at rest. Vzz is the tensor's principal value of largest size. A coupling is the size of eQVzz/h, for the isotope's tabulated quadrupole moment Q (Stone, IAEA, INDC(NDS)-0833, 2021). A site's number counts its element's sites in the structure's order.", "Spin–orbit coupling is left out, which can move the gradients at and beside Pt and Au. In our tests it moved some heavy elements' by next to nothing, and Bi's in Bi₂Se₃ by over half.", "We haven't compared a gradient at Pt with measurement, so the known error doesn't cover it."], "caution": "Some of these results are doubtful; see the notes after them.", "values": {"sites": {"Pt": {"Vzz_1e21_V_per_m2": -13.7, "asymmetry": 0.0}, "Au1": {"Vzz_1e21_V_per_m2": 2.04, "asymmetry": 0.0, "Vzz_axis": "along c", "isotope": "197Au", "quadrupole_coupling_size_MHz": 26.9, "highest_NQR_line_MHz": 13.5}, "Au2": {"Vzz_1e21_V_per_m2": -9.6, "asymmetry": 0.79, "Vzz_axis": "at right angles to c", "isotope": "197Au", "quadrupole_coupling_size_MHz": 127, "highest_NQR_line_MHz": 69.8}, "Zn": {"Vzz_1e21_V_per_m2": 1.24, "asymmetry": 0.0, "isotope": "67Zn", "quadrupole_coupling_size_MHz": 3.66, "highest_NQR_line_MHz": 1.1}}}, "structure": {"cell": {"a": 4.006, "c": 16.774}, "sites": [["Pt", "2a", 0, 0, 0], ["Au", "4e", 0, 0, 0.2447], ["Au", "8g", 0, 0.5, 0.119], ["Zn", "2b", 0, 0, 0.5]], "relaxed_in": "r²SCAN", "starting_structure": "a calculated one from the Alexandria database"}, "ground_state": {"method": "r²SCAN", "program": "dft", "energy_above_hull_meV_per_atom": 66, "magnetic_order": "none"}, "notes_on_the_results": {"notes": ["By Löwdin's projections in the DFT code, Au1's d orbitals hold 9.78 electrons, and dxy + dx²−y² − (dxz + dyz)/2 − dz² is −0.01, with z along the axis of Vzz; Au2's d orbitals hold 9.76 electrons, and dxy + dx²−y² − (dxz + dyz)/2 − dz² is +0.01, with z along the axis of Vzz. These counts move charge from anions to cations, so they compare only between sites with like neighbours, and to about 0.03 electron. A positive imbalance makes Vzz more positive, but uneven p orbitals, which aren't counted, often outweigh it.", "The gradient at Pt is what is left of large parts that cancel.", "The gradient at Au1 and Au2 is less sure than the known error says. Those of linear gold(I) were 11 to 38% too small, and those of square-planar gold(III) up to 1.9 mm/s off, most of all where the measured one is near zero.", "At Pt and Zn, a coarser mesh of k-points may change the gradient by up to a quarter, or by 0.04 × 10²¹ V/m² where it is small."]}, "run_times": {"this_property": ["r²SCAN single point with electric field gradients (8 atoms, 3,087 k-points): 41 s on 4 vCPUs (Intel Xeon).", "r²SCAN single point with electric field gradients on a coarser k-mesh as a check (8 atoms, 1,600 k-points): 44 s on 4 vCPUs (Intel Xeon).", "r²SCAN single point (8 atoms, 675 k-points): 24 s on 4 vCPUs (AMD EPYC).", "Together these used 7.3 vCPU-minutes."]}}